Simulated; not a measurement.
{"step": "RuO4* → RuO3* + O*", "face": "RuAl(100)", "about": "Part of a network of reactions for the thermal atomic layer deposition of RuAl on itself. The slab was cut from the crystal at rev-vdW-DF2's lattice (a = 2.993 Å), and is 8.8 Å thick, with its lowest 57% of atoms held and Al outermost. In rev-vdW-DF2 it had the lowest surface energy of 8 endings of 5 low-index faces that aren't polar, each in its smallest cell, at chemical potentials midway between those of the film's equilibria with its two neighbouring solids. In rev-vdW-DF2's tests of this slab with Cl, CO and an adatom, a finer k-mesh than the energies' moved an energy of adsorption by up to 0.02 eV (0.9%), a wider cell (where the site was the same) by 0.02 eV (0.9%), and more held layers by 0.02 eV (1.2%), where the percentages are of those energies' mean size.", "method": "Plane-wave PAW DFT in our DFT code. rev-vdW-DF2 made the structures and vibrations, from starts that learned potentials proposed, and r²SCAN+rVV10, optB88-vdW and RPBE are single points on those structures. optB88-vdW is close kin to rev-vdW-DF2, so their agreement shows little, and RPBE has no dispersion, so it binds large fragments too weakly. A star marks what is adsorbed. Each fragment is alone in its cell on a clean face, where a film that grows is crowded and rough. Energies are electronic, with no zero-point energy unless they say so. The slab is Al48Ru36, with its lowest 48 atoms held, in a cell of 1.07 nm² by 25 Å, with a dipole correction. Its k-mesh is 2×2 shifted for structures and 3×3 for energies, which are extrapolated from a Gaussian smearing of 0.2 eV. Each energy had a search for lower electronic states. rev-vdW-DF2's also tested for a magnet, and the other methods have spin only where it found one. Wavenumbers are with the slab held still, so by the reduced mass the stretch of a bond to one of its atoms is too low, by up to about half where that atom is much the lighter. Reactants and products are each at their lowest found, and apart, from runs that aren't among those timed here. For a metal complex that any cycle doses, a whole silane, H2, O2, O3 and N2O, that is only among the forms in which it lands from the gas. Free molecules and solids were relaxed in rev-vdW-DF2 too, in cells and meshes of their own, and each method has one cutoff for them and the slab. Atoms count as bonded within 1.22 times the sum of their covalent radii plus 0.1 Å, and hollows of different stacking aren't told apart.", "search": "The learned potential PET-MAD began 18 scans and 40 guesses with the bonds half made, and refined the lowest, which it also tried at 24 other places. Another learned potential climbed from 32 copies of the lowest tops. DFT tried 4 of the lowest paths, and a lower one may exist. Moves between sites and conformers are taken to be faster than the step. One calculator jumped between all these structures, which is the likely cause of any warning on its trajectory's energy.", "known_errors": ["Against 15 barriers of small molecules on Ru, Rh, Ir and NiAl, derived from measurements (three are those of functionals that match molecular beams, one of them RPBE), the mean absolute error was 0.41 eV (46% of the mean size) in rev-vdW-DF2, 0.50 (55%) in r²SCAN+rVV10, 0.35 (39%) in optB88-vdW and 0.16 (18%) in RPBE. On average rev-vdW-DF2 put the 7 from the gas 0.56 eV (77%) too low, the 5 splittings on the surface 0.29 eV (31%) too low and the 3 recombinations 0.28 eV (22%) too high. In rev-vdW-DF2, 29 differences between them of over 0.2 eV (0.87 on average) were 58% off, and 86% had the right sign. So rev-vdW-DF2 missed our pass mark (0.2 eV and 25%, with differences under 50% off and 85% right in sign). RPBE met it. Trends between faces are barely tested. No measured case had a halogen, a precursor or a large ligand, or was on Mo or a silicide.", "In all 26 whole reactions that were checked against tabulated enthalpies (of metal halides, carbonyls and RuO₄), all four methods put the way from the gaseous precursor to the film too far uphill, by a mean 1.6 to 1.9 eV a molecule (47% to 57% of the mean size). Their spread doesn't show this error, and how it's shared among the steps is unknown.", "A random 162 steps were searched again on PET-MAD alone, about three times as hard and from another seed. In rev-vdW-DF2 its top was over 0.1 eV lower (about 14% of a typical barrier) in 24, and that much higher in 11. Only 10 of the lower ones were converged saddles that lead to the products, and those were at most 0.5 eV lower.", "As a test of the program alone, VASP made r²SCAN+rVV10 single points on the same structures for 1099 steps of smaller fragments without spin. Its barriers differed from our DFT code's by a mean 0.004 eV (0.6% of their mean size), and by at most 0.03."], "outcome": "The top is a saddle that was converged on DFT's forces, with a negative curvature along its mode. DFT relaxations from its two sides gave the structures before and after it. Those could stop at 0.05 eV/Å, so either may be a shelf and no true minimum.", "top_above_the_reactants_eV": {"rev-vdW-DF2": 0.74, "r²SCAN+rVV10": 0.77, "optB88-vdW": 0.76, "RPBE": 0.73, "range": "0.04 eV, 5% of their mean size (0.03 eV without RPBE)"}, "top_above_the_free_molecule_eV": {"rev-vdW-DF2": -7.13, "r²SCAN+rVV10": -7.52, "optB88-vdW": -7.58, "RPBE": -5.51, "range": "2.07 eV, 30% of their mean size (0.45 eV without RPBE)", "signs": "agree"}, "reaction_energy_eV": {"rev-vdW-DF2": -0.16, "r²SCAN+rVV10": -0.05, "optB88-vdW": -0.08, "RPBE": -0.36, "range": "0.31 eV, 191% of their mean size (0.11 eV without RPBE)", "signs": "agree"}, "rates": {"about": "By transition-state theory, at kT/h over the highest in free energy of the top and the two sides, with no tunnelling, diffusion or count of equivalent paths. Where two fragments meet, a constant is per site, and is to be multiplied by both coverages. The adsorbate's atoms vibrate harmonically on a rigid slab, with imaginary modes and those under 50 cm⁻¹ raised to that, which understates the entropy of what is loosely bound.", "°C": [200, 300, 400], "forward": {"rev-vdW-DF2_zero_point_change_to_the_top_eV": -0.04, "rev-vdW-DF2_prefactor_over_the_top_at_300_°C_per_s": "1.2e+13", "log10_rate_constant_per_s": {"rev-vdW-DF2": [5.5, 6.9, 7.9], "r²SCAN+rVV10": [5.3, 6.7, 7.7], "optB88-vdW": [5.3, 6.7, 7.7], "RPBE": [5.7, 7.0, 8.0], "range": [0.4, 0.3, 0.3], "range_without_RPBE": [0.2, 0.2, 0.2]}}, "backward": {"rev-vdW-DF2_zero_point_change_to_the_top_eV": -0.02, "rev-vdW-DF2_prefactor_over_the_top_at_300_°C_per_s": "1.5e+12", "log10_rate_constant_per_s": {"rev-vdW-DF2": [2.7, 4.4, 5.5], "r²SCAN+rVV10": [3.6, 5.1, 6.2], "optB88-vdW": [3.4, 5.0, 6.1], "RPBE": [0.7, 2.7, 4.1], "range": [2.9, 2.4, 2.1], "range_without_RPBE": [0.9, 0.7, 0.7]}}, "from_the_gas": {"about": "Of an ideal gas that is trapped at every collision, and then either leaves or takes this step, on 15 sites a nm².", "collisions_per_site_and_s_at_10_Pa": [6300.0, 5700.0, 5300.0], "log10_chance_per_collision": {"rev-vdW-DF2": [0.0, 0.0, 0.0], "r²SCAN+rVV10": [0.0, 0.0, 0.0], "optB88-vdW": [0.0, 0.0, 0.0], "RPBE": [0.0, 0.0, 0.0], "range": [0.0, 0.0, 0.0], "range_without_RPBE": [0.0, 0.0, 0.0]}}}, "in_rev-vdW-DF2": {"apart": {"RuO4*": "Ru to 2 Al and 2 Ru; O to 2 Al (×4)", "RuO3*": "Ru to 4 Al and 1 Ru; O to 2 Al (×2); O to 1 Al", "O*": "O to 2 Al"}, "along_the_path": {"before": {"eV_against_the_top_on_the_structures_mesh": -0.76, "parting_Ru1–O3_Å": 2.11, "bonded": "Ru to 2 Al and 2 Ru; O to 2 Al (×4)"}, "top": {"eV_against_the_top_on_the_structures_mesh": 0.0, "parting_Ru1–O3_Å": 3.14, "bonded": "Ru to 2 Al and 2 Ru; O to 2 Al (×3); O to 3 Al"}, "after": {"eV_against_the_top_on_the_structures_mesh": -0.07, "parting_Ru1–O3_Å": 3.48, "bonded": "Ru to 3 Al and 2 Ru; O to 2 Al (×3); O to 3 Al"}}, "at_the_top": {"bonds_to_the_slab_Å": {"Ru1–Al(s)": [2.3, 2.32], "Ru1–Ru(s)": [2.9, 3.03], "O2–Al(s)": [1.84, 1.86], "O3–Al(s)": [1.85, 1.91, 2.35], "O4–Al(s)": [1.85, 1.89], "O5–Al(s)": [1.84, 1.9]}, "own_bonds_Å": {"Ru1–O2": 2.13, "Ru1–O4": 2.05, "Ru1–O5": 2.09}, "bader_charge_e": "not given, as its basins were doubtful", "work_function_eV": {"clean": 3.36, "with_it": 4.52}, "d_band_centre_of_the_bonded_atoms_when_clean_eV": -1.24, "largest_move_of_a_slab_atom_Å": 0.7, "wavenumbers_cm-1": "57i 140 148 196 296 323 334 345 421 439 449 461 479 492 509", "structure_Å": "Ru1 0.00 0.00 1.42; O2 -2.09 -0.38 1.51; O3 -1.31 2.82 0.98; O4 0.37 -2.01 1.48; O5 2.06 0.28 1.53; Ru(s) 0.62 1.05 -1.22; Ru(s) -0.75 -1.11 -1.30; Al(s) 1.68 -1.19 0.40; Al(s) -1.78 1.07 0.38; Al(s) -2.79 -1.49 0.22; Al(s) -2.07 4.84 0.04; Al(s) 0.28 3.19 0.11; Al(s) -0.35 -3.14 0.20; Al(s) 2.68 1.42 0.22"}}, "doubts": ["Some of these results are doubtful; see the notes after them."], "notes_on_the_results": {"doubts": ["RuO4* moves an atom of the slab by 0.77 Å, so it doesn't simply lie on the face as that was cut."]}, "run_times": ["a search for a fragment's poses with the learned potential PET-MAD (89 atoms): 715 s on 16 vCPUs (AMD EPYC).", "a search for a step's saddles with the learned potential PET-MAD (89 atoms): 744 s on 16 vCPUs (AMD EPYC).", "rev-vdW-DF2 search for a saddle and its ends in our DFT code, with the learned potential PET-MAD choosing the steps, 2 runs (89 atoms): 455 to 996 s each on 16 vCPUs (AMD EPYC).", "rev-vdW-DF2 relaxation of a slab in our DFT code (84 atoms): 28 s on 16 vCPUs (AMD EPYC).", "rev-vdW-DF2 single point on a slab in our DFT code, with a search for lower electronic states, 3 runs (84 to 89 atoms): 19 to 387 s each on 16 vCPUs (AMD EPYC).", "r²SCAN+rVV10 single point on a slab in our DFT code, with a search for lower electronic states, 2 runs (84 to 89 atoms): 89 to 157 s each on 16 vCPUs (AMD EPYC).", "optB88-vdW single point on a slab in our DFT code, with a search for lower electronic states, 2 runs (84 to 89 atoms): 42 to 59 s each on 16 vCPUs (AMD EPYC).", "RPBE single point on a slab in our DFT code, with a search for lower electronic states, 2 runs (84 to 89 atoms): 21 to 50 s each on 16 vCPUs (AMD EPYC).", "searches for saddles and their ends with a learned potential, and not DFT (89 atoms): 24 s on one shared H100.", "rev-vdW-DF2 force constants of an adsorbate by finite differences in our DFT code (89 atoms): 493 s on 16 vCPUs (AMD EPYC)."]}